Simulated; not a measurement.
{"property": "core-level binding energies and their shifts (XPS)", "surface": "α-cristobalite SiO₂(101) with 4.9 single silanols per nm²", "species": "What this step leaves on the surface.", "step": "Ligand swap with a co-reactant, on α-cristobalite SiO₂(101) with 4.9 single silanols per nm²: first MoCl₅ binds at O–H and loses Cl as HCl; and in this step BEt₃ swaps Et for the grafted group's Cl", "equation": "O–MoCl₄* + BEt₃ → O–MoEtCl₃* + BEt₂Cl", "notation": "A star marks what is bound to the surface. The atoms before a grafted atom count the surface's hydrogens that its ligands have taken, and it may be bonded to more. Et is ethyl.", "molecules": ["MoCl₅, molybdenum pentachloride", "BEt₃, triethylborane"], "structure_from": "r²SCAN+rVV10 in our DFT code relaxed it, after a search with a learned potential. In that functional the step's energy is -0.18 eV, where a negative one is downhill. That doesn't show that the step occurs, and the product may have lower forms.", "series": ["Core levels after a step on α-cristobalite SiO₂(101) with 4.9 single silanols per nm²: first MCl₅ binds at O–H and loses Cl as HCl; and in this step BEt₃ swaps Et for the grafted group's Cl, changing the central atom M", "Core levels after a step on α-cristobalite SiO₂(101) with 4.9 single silanols per nm²: first a precursor of Mo binds at O–H and loses Cl as HCl; and in this step BEt₃ swaps Et for the grafted group's Cl, changing the rest of the precursor", "Core levels after a step on α-cristobalite SiO₂(101) with 4.9 single silanols per nm²: first MoCl₅ binds at O–H and loses Cl as HCl; and in this step a molecule swaps Et for the grafted group's Cl, changing the molecule"], "slab": "The slab was cut from the bulk crystal, with two sheets of tetrahedra. Its lowest layers are held at the bulk's places, and their cut bonds are capped with H. Its top was annealed with the learned potential PET-MAD-S 1.6, and r²SCAN+rVV10 then chose among several forms. Here its cell has 64 O, 32 Si, 20 H, Mo, 3 Cl and 2 C in all, on 1.63 nm², which makes 0.61 of the added species per nm².", "definition": "A binding energy is the energy that takes one electron out of that atom's core shell, with the other electrons relaxed and the nuclei held, as in the main line of an X-ray photoelectron spectrum (XPS). It counts from the clean face's vacuum level, with the substrate's own lines held where they are on the clean face, as spectra are aligned in practice. A measured spectrum counts from the sample's Fermi level, and so lies several eV lower, so it's the distances between the lines here, the substrate's included, that compare with one. A shift is this line less the other, so that a positive one is a higher binding energy. Its initial-state part is the change in the depth of the shell's Kohn–Sham level without a hole, and its final-state part is the rest, which is negative where the hole is better screened. Satellites, multiplets and vibrations are left out.", "method": "Plane-wave PAW DFT in VASP 6.6.1, in r²SCAN, HSE06 and PBEsol, all on that one structure, with a cutoff of 450 eV, real-space projectors, Gaussian smearing of 0.05 eV, the Γ point, and the Coulomb kernel cut off across the vacuum. The PAW files are O, Si_GW, H, Mo_sv, Cl_GW and C. Each energy is the difference of two self-consistent total energies, with and without the hole (ΔSCF). The hole is spherical and has no spin, and the rest of the core is frozen. The runs are spin-polarised, with the total moment held at 1 μB. The electron leaves the slab. Our own classical correction turns the thin slab, with a hole in every cell, into a thick solid with one hole. It treats the hole as a charge in a layered dielectric (after Komsa and Pasquarello, Phys. Rev. Lett. 110, 095505, 2013), whose permittivity is the slab's own answer to a field in r²SCAN. With a hole the bands' fillings are held, with few or no empty bands, so VASP's warnings of too few bands and of their order are expected. The energy is minimised until a step gains under 3 meV, or for at most 21 steps (twice, if those still gain over 30), in PBEsol from the ground state's orbitals, and then in each other functional from the last one's. That aims at the state which grows out of the ground state, though where the hole pulls an empty level down, electrons can drift into it. Charges are Bader's, from critic2, and count the hole's own. They're only a rough guide to a shift, since a hole makes its atom's basin swell, and the border between two atoms of one element moves easily. So a species' gain of Bader electrons overstates what the hole draws from the slab, most of all where its atom is bonded to the surface. A bond here is a distance within about 0.4 Å of the sum of two covalent radii.", "scale": "", "known_errors": "Our lab check was on OH, water and small molecules on oxides, half of them on TiO₂. r²SCAN missed 14 measured shifts between two lines of one element in one sample by 0.30 eV on average, or 11% of their mean size (HSE06 by 0.31 eV and PBEsol by 0.29 eV), and by 1.1 at most, and had the right sign in 14 of the 14 of 0.2 eV or more. It missed 4 distances between lines of unlike elements by 0.34 eV on average, or 0.16% (HSE06 by 0.26 eV and PBEsol by 0.53 eV), and by 0.5 at most. That met our own marks. It had no case like this one, with such a species on this sort of substrate, so these values' errors may be larger. A transition metal's own line in a compound is less sure: r²SCAN missed 6 measured shifts of Ti, Cr, Fe and Co between gases by 0.45 eV on average, or 18% (HSE06 by 0.30 eV). The scale of Mo is set in a metallic crystal, and carries over to other materials less well. On such scales r²SCAN's binding energies of gases were off from measurements by -0.1 to +0.1 eV for Sn, -1.2 to -0.3 eV for Ti, -1.1 to -0.3 eV for Cr, +0.3 to +0.4 eV for Fe and +0.2 to +0.9 eV for Co (at most 0.3%), and no other element was tested. A distance between such a line and another element's has that error too, and shifts between like compounds should be surer. On the molecules by which we chose the PAW files, r²SCAN's shifts differed on average from those of all-electron PySCF, whose whole core relaxes, by 0.17 eV for Mo (3%; 4 molecules; 0.04 eV in the final-state part alone), 0.09 eV for Cl (3%; 7 molecules; 0.03 eV in the final-state part alone), 0.05 eV for C (1%; 10 molecules; 0.03 eV in the final-state part alone), 0.03 eV for O (2%; 8 molecules; 0.05 eV in the final-state part alone) and 0.18 eV for Si (7%; 6 molecules; 0.11 eV in the final-state part alone). In tests on a few insulators and semiconductors, a line moved by 0.03 eV on average and 0.16 at most with the holes twice as far apart, at the same coverage (21 holes, in PBEsol); by 0.03 eV on average and 0.10 at most with a thicker slab (9 holes, in PBEsol); by 0.01 eV on average and 0.08 at most with a finer k-mesh (15 holes, in PBEsol); by 0.03 eV on average and 0.13 at most with a cutoff of 600 eV and exact projectors (9 holes, in r²SCAN). Between our thin slabs of one compound, the distance of the substrate's own lines from each other varies by up to about 0.4 eV (0.7 in SrTiO₃). No shift of a surface species from a free molecule was checked against measurements, and such a one also has the error of the face's vacuum level. The lines are for this coverage, and include the field of the species in the other cells. In three PBEsol tests outside metals, a quarter of the coverage moved a line by 0.14 to 0.37 eV, or 14 to 27% of the species' change to the vacuum level. A line also depends on its structure: bonds 0.02 Å shorter moved one molecule's Hf 4f by 0.22 eV.", "substrate": {"about": "Its own lines are of a hole on one atom near the clean slab's middle, which is only 4 Å under its outermost atoms, moved by their initial-state shifts to the mean of that element's atoms there.", "binding_energy_eV": {"Si 2p3/2": {"r²SCAN": 108.64, "HSE06": 108.69, "PBEsol": 108.4}, "O 1s": {"r²SCAN": 537.97, "HSE06": 537.95, "PBEsol": 537.94}}, "electronic_permittivity_in_the_slab's_middle_in_r²SCAN": 2.2, "change_of_the_vacuum_level_from_the_clean_face's_in_r²SCAN_eV": -0.11}, "lines": [{"line": "Mo 3d5/2", "atom": "Mo1", "which_is": "Mo in C2H5Cl3Mo, bonded to C and 3 Cl, and to O of the surface", "atoms_like_it_with_itself": 1, "bond_lengths_ang": {"C": [2.12], "Cl": [2.31, 2.31, 2.31], "surface O": [1.81]}, "height_over_the_clean_face's_outermost_heavy_atom_ang": 1.5, "doubt": "The atom has a moment, so its measured line is split by the hole's spin, and this is only about the mean of those parts. The functionals differ by over 1 eV, which is far more than usual.", "binding_energy_eV": {"r²SCAN": 237.69, "HSE06": 238.32, "PBEsol": 237.22}, "shifts": [{"from": "free Mo(CO)6's Mo bonded to 6 C", "eV": {"r²SCAN": 2.85, "HSE06": 3.47, "PBEsol": 2.42}, "initial-state_part_in_r²SCAN_eV": 3.41, "final-state_part_in_r²SCAN_eV": -0.56}], "in_r²SCAN": {"bader_charge_without_and_with_the_hole_e": [2.06, 1.75], "species'_gain_of_bader_electrons_with_the_hole": 0.32, "moment_without_and_with_the_hole_muB": [0.86, 0.8], "correction_for_the_hole's_images_already_included_eV": 2.19}}, {"line": "Cl 2p3/2", "atom": "Cl2", "which_is": "Cl in C2H5Cl3Mo, bonded to Mo", "atoms_like_it_with_itself": 2, "bond_lengths_ang": {"Mo": [2.31]}, "height_over_the_clean_face's_outermost_heavy_atom_ang": 1.9, "binding_energy_eV": {"r²SCAN": 204.78, "HSE06": 204.84, "PBEsol": 204.8}, "shifts": [{"from": "free HCl's Cl bonded to H", "eV": {"r²SCAN": -2.61, "HSE06": -2.55, "PBEsol": -2.59}, "initial-state_part_in_r²SCAN_eV": -0.07, "final-state_part_in_r²SCAN_eV": -2.54}], "in_r²SCAN": {"bader_charge_without_and_with_the_hole_e": [-0.51, 0.09], "species'_gain_of_bader_electrons_with_the_hole": 0.16, "correction_for_the_hole's_images_already_included_eV": 2.22}}, {"line": "Cl 2p3/2", "atom": "Cl3", "which_is": "Cl in C2H5Cl3Mo, bonded to Mo", "atoms_like_it_with_itself": 1, "bond_lengths_ang": {"Mo": [2.31]}, "hydrogen_bonds": ["accepted from O, 2.50 Å from the H"], "height_over_the_clean_face's_outermost_heavy_atom_ang": 2.3, "binding_energy_eV": {"r²SCAN": 205.22, "HSE06": 205.27, "PBEsol": 205.23}, "shifts": [{"from": "free HCl's Cl bonded to H", "eV": {"r²SCAN": -2.17, "HSE06": -2.12, "PBEsol": -2.16}, "initial-state_part_in_r²SCAN_eV": 0.3, "final-state_part_in_r²SCAN_eV": -2.47}], "in_r²SCAN": {"bader_charge_without_and_with_the_hole_e": [-0.51, 0.09], "species'_gain_of_bader_electrons_with_the_hole": 0.16, "correction_for_the_hole's_images_already_included_eV": 2.24}}, {"line": "C 1s", "atom": "C4", "which_is": "C in C2H5Cl3Mo, bonded to 2 H, C and Mo", "atoms_like_it_with_itself": 1, "bond_lengths_ang": {"H": [1.09, 1.09], "C": [1.53], "Mo": [2.12]}, "height_over_the_clean_face's_outermost_heavy_atom_ang": 2.5, "binding_energy_eV": {"r²SCAN": 289.91, "HSE06": 290.05, "PBEsol": 289.89}, "shifts": [{"from": "free BEt3's C bonded to 2 H, C and B", "eV": {"r²SCAN": 0.14, "HSE06": 0.25, "PBEsol": 0.04}, "initial-state_part_in_r²SCAN_eV": 1.68, "final-state_part_in_r²SCAN_eV": -1.54}], "in_r²SCAN": {"bader_charge_without_and_with_the_hole_e": [-0.23, -1.14], "species'_gain_of_bader_electrons_with_the_hole": 0.18, "correction_for_the_hole's_images_already_included_eV": 2.24}}, {"line": "C 1s", "atom": "C5", "which_is": "C in C2H5Cl3Mo, bonded to 3 H and C", "atoms_like_it_with_itself": 1, "bond_lengths_ang": {"H": [1.09, 1.09, 1.1], "C": [1.53]}, "height_over_the_clean_face's_outermost_heavy_atom_ang": 1.2, "binding_energy_eV": {"r²SCAN": 290.54, "HSE06": 290.59, "PBEsol": 290.45}, "shifts": [{"from": "free BEt3's C bonded to 3 H and C", "eV": {"r²SCAN": 0.22, "HSE06": 0.25, "PBEsol": 0.1}, "initial-state_part_in_r²SCAN_eV": 1.31, "final-state_part_in_r²SCAN_eV": -1.09}], "in_r²SCAN": {"bader_charge_without_and_with_the_hole_e": [0.03, -1.13], "species'_gain_of_bader_electrons_with_the_hole": 0.1, "correction_for_the_hole's_images_already_included_eV": 2.17}}, {"line": "O 1s", "atom": "O6", "which_is": "surface O bonded to Si, and to Mo of the species", "atoms_like_it_with_itself": 1, "bond_lengths_ang": {"Si": [1.65], "species Mo": [1.81]}, "height_over_the_clean_face's_outermost_heavy_atom_ang": -0.3, "binding_energy_eV": {"r²SCAN": 538.12, "HSE06": 538.1, "PBEsol": 538.12}, "shifts": [{"from": "the substrate's own line", "eV": {"r²SCAN": 0.15, "HSE06": 0.15, "PBEsol": 0.18}, "initial-state_part_in_r²SCAN_eV": 1.37, "final-state_part_in_r²SCAN_eV": -1.22}], "in_r²SCAN": {"bader_charge_without_and_with_the_hole_e": [-1.27, -0.79], "correction_for_the_hole's_images_already_included_eV": 2.12}}], "agreement_of_the_functionals": {"shifts_whose_sign_they_agree_on": 4, "shifts_whose_sign_they_disagree_on": 0, "other_shifts_within_0.1_eV_of_zero_in_one_or_more": 2, "their_mean_span": "0.26 eV, or 19% of the shifts' mean size"}, "clean_face's_top_atoms'_binding_energies_in_r²SCAN_eV": ["O bonded to H and Si, 0.3 Å deep: 538.52", "O bonded to 2 Si, 1.3 Å deep: 538.13", "O bonded to 2 Si, 1.9 Å deep: 538.04", "O bonded to 2 Si, 2.9 Å deep: 537.98"], "structure": {"about": "In Å, with z along the outward normal. The atoms with lines are numbered, and the rest of the species and the slab's nearest atoms follow.", "cell_ang": [[12.857, 0.0, 0.0], [-2.052, 12.692, 0.0], [0.0, 0.0, 22.0]], "atoms": ["Mo1 0.00 0.00 0.00", "Cl2 -1.80 1.38 0.45", "Cl3 1.39 1.66 0.79", "C4 -1.18 -1.45 1.00", "C5 -1.70 -2.11 -0.28", "O6 0.05 0.06 -1.81", "Cl 1.70 -1.51 0.41", "H -0.91 -2.56 -0.87", "H -2.38 -2.92 0.00", "H -2.30 -1.43 -0.89", "H -1.98 -1.00 1.59", "H -0.58 -2.13 1.60", "Si -0.01 -0.55 -3.34", "H 0.44 3.34 -0.80", "O -3.99 -1.01 -2.78", "O 0.60 0.57 -4.30", "O 0.86 -1.90 -3.34", "H 3.36 0.74 -0.67", "O -0.26 -4.25 -2.79", "H -2.70 3.13 -1.30", "O -1.53 -0.93 -3.70", "H 3.69 -2.18 -1.53", "Si -3.00 -0.25 -3.79", "O -5.39 -2.62 -1.33", "O 3.73 0.33 -1.46", "O -1.91 -5.89 -1.42", "Si -1.56 -5.22 -2.86", "O -0.22 3.77 -1.36", "Si 1.38 2.00 -4.30", "O -3.49 3.36 -1.80", "Si 0.76 -3.47 -3.76", "O 2.56 2.00 -3.19", "O -2.81 1.30 -3.36", "O -2.84 -4.31 -3.24", "O 3.98 -3.07 -1.76", "Si -5.27 -2.00 -2.81"]}, "run_times": ["the ground state of a slab in VASP, in PBEsol and then r²SCAN and then HSE06, with its answer to a field (122 atoms): 2,860 s on 16 vCPUs (AMD EPYC).", "a core hole of a slab in VASP, in PBEsol and then r²SCAN and then HSE06, 6 runs (122 atoms): 1,221 to 1,705 s each on 16 vCPUs (AMD EPYC, Intel Xeon)."]}